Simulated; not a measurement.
{"formula": "FePd6Pt3", "space_group": "P2_1/m", "property": "relaxed structure and formation energy", "method": {"name": "r²SCAN", "program": "dft", "known_error": "On magnetic metals in our tests, it missed measured formation enthalpies by 0.08 eV per atom and volumes by 2% on average. Its competing phases and elements may have used any of our builds. Put on one zero, their energies agreed within 0.13 meV per atom in nine of ten, but about one magnetic run in fifty ended in another state."}, "notes": ["A learned potential took the relaxation's first steps, and DFT finished it. No distortion of lower symmetry was looked for, except any that an order of spins or orbitals brings, so the crystal may be unstable against one.", "The values with spin–orbit coupling rest on a further run, with no atom moved and the spins started along c. All the others leave it out.", "The hull is built from a list of measured and predicted phases of these elements, in the same method. Most of those were relaxed by a learned potential and then loosely by DFT, which in a few left the potential's cell as it was.", "In our tests the cohesive energies of 22 transition metals missed by 0.4 eV per atom on average, and a compound carries its elements' errors in proportion.", "The states at the Fermi level are averaged over about 0.1 eV.", "A label such as Pd1 counts that element's sites, in the structure's order.", "The formation energy is relative to ferromagnetic bcc Fe, fcc Pd (ferromagnetic in r²SCAN, unlike the real metal; the moments lower that metal by about 10 meV per Pd atom) and fcc Pt.", "Our list of phases has no other structure of this formula, so none was compared.", "r²SCAN puts the magnetic metals Cr, Fe and Co too low in energy beside many of their compounds, so one that has been made can seem unstable, most of all where that element is among its competing phases. In our tests, the formation energies of CoSb, Co₂P, Zr₂Co, HfCo₂, FeGe, FeSi and Cr₃Si lay about 0.1 to 0.2 eV per atom above measured ones, but those of Pt's alloys with Cr or Fe (CrPt₃, FePt, FePt₃ and Fe₃Pt) lay about as far below.", "r²SCAN can give a metal moments that are too large, or that the real one lacks, and can choose the wrong order."], "structure": {"cell": {"a": 8.68, "b": 3.912, "c": 8.726, "beta": 90.57}, "sites": [["Fe", "2e", 0.0556, 0.25, 0.3893], ["Pd", "2e", 0.1353, 0.25, 0.6846], ["Pd", "2e", 0.3435, 0.25, 0.3021], ["Pd", "2e", 0.5523, 0.25, 0.9007], ["Pd", "2e", 0.768, 0.25, 0.5032], ["Pd", "2e", 0.8501, 0.25, 0.8003], ["Pd", "2e", 0.9522, 0.25, 0.1051], ["Pt", "2e", 0.2497, 0.25, 0.9926], ["Pt", "2e", 0.4497, 0.25, 0.5995], ["Pt", "2e", 0.6521, 0.25, 0.2052]], "relaxed_in": "r²SCAN", "before_relaxation": {"source": "a calculated one from the Alexandria database", "space_group": "P2_1/m", "cell": {"a": 8.756, "b": 3.942, "c": 8.8, "beta": 90.55}, "sites": [["Fe", "2e", 0.0542, 0.25, 0.391], ["Pd", "2e", 0.1372, 0.25, 0.6857], ["Pd", "2e", 0.3435, 0.25, 0.3025], ["Pd", "2e", 0.5525, 0.25, 0.9004], ["Pd", "2e", 0.767, 0.25, 0.5028], ["Pd", "2e", 0.8514, 0.25, 0.7992], ["Pd", "2e", 0.951, 0.25, 0.1048], ["Pt", "2e", 0.2494, 0.25, 0.9936], ["Pt", "2e", 0.4501, 0.25, 0.5994], ["Pt", "2e", 0.6512, 0.25, 0.2049]]}}, "values": {"formation_energy_eV_per_atom": -0.093, "energy_above_hull_meV_per_atom": 39, "cohesive_energy_eV_per_atom": 4.72, "band_gap_eV": 0.0, "states_at_fermi_level_per_eV_per_atom": 1.01, "unenhanced_sommerfeld_coefficient_mJ_per_K2_per_mol_of_atoms": 2.39, "density_g_per_cm3": 14.34, "volume_Å3_per_atom": 14.81, "magnetic_order": "ferromagnetic", "kind_of_order_is_decided_in_this_method": true, "net_moment_μB_per_formula_unit": 6.2, "formation_energy_with_spin_orbit_eV_per_atom": -0.093, "band_gap_with_spin_orbit_eV": 0.0, "states_at_fermi_level_with_spin_orbit_per_eV_per_atom": 1.05, "dimensions_of_bonding": 3, "is_polar": false, "nearest_neighbours_Å": {"Fe–Pd": 2.62, "Pd–Pd": 2.68, "Pd–Pt": 2.74, "Pt–Pt": 2.75}, "neighbours": {"Fe": "10 Pd at 2.62 to 2.70 Å and 2 Fe at 2.92 Å [cuboctahedron]", "Pd1 and Pd4": "3 Fe at 2.64 to 2.70 Å, 5 Pd at 2.68 to 2.79 Å and 4 Pt at 2.78 to 2.90 Å [cuboctahedron]", "Pd2": "1 Fe at 2.62 Å, 6 Pd (2 at 2.72, 2 at 2.77 and 2 at 2.79 Å) and 5 Pt at 2.74 to 2.82 Å [cuboctahedron]", "Pd3": "5 Pd (1 at 2.74, 2 at 2.77 and 2 at 2.79 Å) and 7 Pt at 2.75 to 2.79 Å [cuboctahedron]", "Pd5": "8 Pd at 2.68 to 2.80 Å, 2 Fe at 2.69 Å and 2 Pt at 2.81 Å [cuboctahedron]", "Pd6": "1 Fe at 2.63 Å, 7 Pd at 2.72 to 2.81 Å and 4 Pt (3 at 2.76 and 1 at 2.77 Å) [cuboctahedron]", "Pt1": "2 Pt at 2.75 Å and 10 Pd at 2.75 to 2.86 Å [cuboctahedron]", "Pt2 and Pt3": "8 Pd at 2.74 to 2.90 Å and 4 Pt at 2.75 to 2.76 Å [cuboctahedron]"}, "shortest_distances_of_other_pairs_Å": {"Fe–Pt": 3.84}, "lowest_mixture_of_other_formulas": [{"formula": "FePd6Pt2", "space_group": "P4_2/mnm", "share_of_atoms": 0.648, "formation_energy_eV_per_atom": -0.135, "structure_is_by_analogy": true}, {"formula": "FePd2Pt5", "space_group": "I4/mmm", "share_of_atoms": 0.224, "formation_energy_eV_per_atom": -0.191, "structure_is_from": "Alexandria"}, {"formula": "Pd7Pt", "space_group": "Fm-3m", "share_of_atoms": 0.128, "formation_energy_eV_per_atom": -0.015, "structure_is_from": "Alexandria"}], "energy_above_that_mixture_meV_per_atom": 39}, "run_times": {"relaxation_and_ground_state": ["The learned potential PET-OMat, first guess at the structure, which DFT may not use (20 atoms): 7 s on 4 vCPUs (AMD EPYC).", "r²SCAN single point (20 atoms, 36 k-points, spin-polarised): 56 s on 4 vCPUs (Intel Xeon).", "r²SCAN single point, 17 runs: from 30 s (20 atoms, 180 k-points, spin-polarised, light settings) to 7.8 min (80 atoms, 72 k-points, spin-polarised) on 16 vCPUs, summing to 33 min.", "r²SCAN relaxation, 2 runs (spin-polarised, 4 steps): 60 s (20 atoms, 126 k-points) and 64 s (40 atoms, 80 k-points) on 16 vCPUs (Intel Xeon).", "r²SCAN single point with band energies (20 atoms, 288 k-points, bands at 226 k-points, spin-polarised): 3.2 min on 16 vCPUs (Intel Xeon).", "r²SCAN single point with density of states (20 atoms, 72 k-points, 576-point k-mesh for the density of states, spin-polarised): 65 s on 16 vCPUs (Intel Xeon).", "r²SCAN+SOC single point with density of states (20 atoms, 72 k-points, 576-point k-mesh for the density of states): 4.5 min on 16 vCPUs (Intel Xeon).", "Together these used 12 vCPU-hours."]}}